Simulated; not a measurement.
{"formula": "Sr2VO4", "space_group": "Pna2_1", "property": "a calculation that gave no result", "of": {"calculation": "a slab", "settings": {"faces": 3, "most_electrons": 3000, "hybrid_electrons": 1650, "states": true, "thickness": 12, "hybrid": true}, "face": "(1 0 1)", "cut": "2 of 2"}, "method": {"name": "a slab, for the crystal as relaxed in r²SCAN+U (U = 1 eV on V)", "program": "dft"}, "notes": ["The remaining notes are on the crystal's structure and ground state.", "r²SCAN+U can choose the wrong magnetic order, or give one to a crystal that really has none.", "A U can give moments to a compound with one d electron that really has none, as it does the metal SrVO₃, and VO₂, whose ions really pair."], "caution": "Some of these results are doubtful; see the notes after them.", "structure": {"cell": {"a": 14.03, "b": 5.805, "c": 10.136}, "sites": [["Sr", "4a", 0.0493, 0.2311, 0], ["Sr", "4a", 0.1205, 0.1903, 0.3569], ["Sr", "4a", 0.1301, 0.7292, 0.778], ["Sr", "4a", 0.2049, 0.6919, 0.1333], ["V", "4a", 0.0283, 0.2754, 0.6471], ["V", "4a", 0.2227, 0.6974, 0.4886], ["O", "4a", 0.0273, 0.4695, 0.2174], ["O", "4a", 0.012, 0.0647, 0.7693], ["O", "4a", 0.046, 0.7837, 0.0047], ["O", "4a", 0.1384, 0.3854, 0.5845], ["O", "4a", 0.1222, 0.8641, 0.5362], ["O", "4a", 0.2089, 0.4501, 0.9251], ["O", "4a", 0.1992, 1.14, 0.1315], ["O", "4a", 0.2426, 0.5074, 0.3535]], "relaxed_in": "r²SCAN+U (U = 1 eV on V)", "starting_structure": "a calculated one from the Materials Project"}, "ground_state": {"method": "r²SCAN+U", "program": "dft", "energy_above_hull_meV_per_atom": 8, "magnetic_order": "antiferromagnetic"}, "notes_on_the_results": {"notes": ["Those differ slightly, which adds to the error of any difference between the runs, and can by itself fail a check.", "The slab of (1 0 1) gave no values. A run needed more time or memory than it was given.", "The remaining notes are on the crystal's structure and ground state.", "The crystal's relaxation moved far from the starting structure.", "Another structure of this formula, a measured one (COD 1008477) in space group I4/mmm, lies 8 meV per atom below the crystal."]}, "run_times": {"this_calculation": ["The learned potential PET-OMat, first guess at the structure, which DFT may not use (56 atoms): 15 s on 4 vCPUs (AMD EPYC).", "The learned potential PET-OMat, screening and relaxations of candidate slabs, 7 runs: from 8 s (at most 96 atoms) to 18 min (at most 200 atoms, 11 faces) on 16 vCPUs, summing to 26 min.", "r²SCAN+U single point, 4 runs (168 atoms, spin-polarised, cell with vacuum): from 35 min (4 k-points) to 2.1 h (8 k-points) on 32 vCPUs, summing to 4.8 h.", "r²SCAN+U single point, 21 runs (spin-polarised): from 41 s (56 atoms, 16 k-points) to 15 min (168 atoms, 8 k-points, cell with vacuum) on 16 vCPUs (AMD EPYC), summing to 99 min.", "r²SCAN+U single point, 9 runs (spin-polarised, cell with vacuum): from 12 min (112 atoms, 40 k-points) to 1.8 h (168 atoms, 40 k-points) on 32 vCPUs, summing to 6.8 h.", "r²SCAN+U relaxation in a fixed cell (56 atoms, 6 k-points, spin-polarised, cell with vacuum, 33 steps): 91 min on 16 vCPUs (AMD EPYC).", "r²SCAN+U relaxation in a fixed cell, 11 runs (spin-polarised): from 2.3 min (56 atoms, 24 k-points, 6 steps) to 61 min (168 atoms, 8 k-points, cell with vacuum, 21 steps) on 16 vCPUs (AMD EPYC), summing to 2.6 h.", "r²SCAN+U relaxation in a fixed cell, 4 runs (spin-polarised): from 16 min (56 atoms, 320 k-points, 7 steps) to 68 min (168 atoms, 21 k-points, cell with vacuum, 7 steps) on 32 vCPUs, summing to 2.5 h.", "r²SCAN+U single point with band energies, 3 runs (spin-polarised): from 25 s (56 atoms, 8 k-points, bands at 1 k-point) to 22 min (168 atoms, 10 k-points, bands at 22 k-points, cell with vacuum) on 16 vCPUs (AMD EPYC), summing to 34 min.", "r²SCAN+U single point with band energies (168 atoms, 40 k-points, bands at 22 k-points, spin-polarised, cell with vacuum): 33 min on 32 vCPUs (AMD EPYC).", "HSE06 single point with band energies (56 atoms, 8 k-points, bands at 2 k-points, spin-polarised): 2.4 min on 32 vCPUs (AMD EPYC).", "HSE06 single point (56 atoms, 6 k-points, spin-polarised, cell with vacuum): 1.8 h on 16 vCPUs (AMD EPYC).", "HSE06 single point, 2 runs (112 atoms, spin-polarised, cell with vacuum): 5.7 h (6 k-points) and 10 h (8 k-points) on 32 vCPUs (Intel Xeon).", "r²SCAN+U single point, with its SCF unconverged, 2 runs (168 atoms, 8 k-points, spin-polarised, cell with vacuum): 52 to 62 min each on 32 vCPUs (AMD EPYC).", "r²SCAN+U single point, out of memory, 3 runs (168 atoms, spin-polarised, cell with vacuum): from 24 s (8 k-points) to 44 s (40 k-points) on 32 vCPUs, summing to 1.7 min.", "HSE06 single point, with its SCF unconverged (112 atoms, 8 k-points, spin-polarised, cell with vacuum): 42 min on 32 vCPUs (Intel Xeon).", "Together these used 1205 vCPU-hours."]}}